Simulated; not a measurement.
{"formula": "SbO(AsO4)", "space_group": "C2/c", "property": "phonon spectrum", "method": {"name": "harmonic phonons by finite displacements in r²SCAN", "program": "The DFT code for the forces and phonopy 4.13 for the interpolation, with our own scripts for the force constants and sums", "known_error": "In our tests of r²SCAN on insulators without moments, the highest optical frequency at Γ, without any longitudinal shift, was typically 1.3% from the measured one (91 crystals) and the entropy at 298 K 1.2% (62), with nine in ten within about 6 and 4%, but one soft polar mode was 30% too low."}, "notes": ["The force constants are from frozen waves at 6 distinct wavevectors, on a superlattice that is at least 10 Å across.", "The LO–TO splitting is from Born charges and ε∞ found by perturbation theory with r²SCAN.", "The optical frequencies at Γ are without the shift of the longitudinal modes.", "The sums over the modes are given whether or not the crystal survives to each temperature, and leave out anharmonicity and thermal expansion.", "An instability between the calculated wavevectors could be missed, as could a weak one to a uniform strain.", "The Debye temperature is that of a Debye spectrum with the same mean frequency, and can lie far from the usual one, which rests on the sound waves.", "Wavevectors q are in the reciprocal axes of the conventional cell. After ≡ comes the shortest equivalent one.", "The values leave out spin–orbit coupling.", "The remaining notes are on the crystal's structure and ground state.", "The gap in r²SCAN is typically 20 to 30% too narrow, by our tests."], "caution": "Some of these results are doubtful; see the notes after them.", "values": {"has_imaginary_modes": false, "highest_frequency_cm-1": 962, "optical_frequencies_at_gamma_cm-1": [73, 120, 132, 133, 149, 187, 201, 205, 223, 232, 244, 247, 269, 277, 286, 305, 309, 312, 328, 401, 430, 432, 441, 446, 466, 485, 509, 515, 531, 723, 802, 803, 804, 824, 827, 859, 905, 909, 938], "highest_longitudinal_frequency_at_gamma_cm-1": 962, "frequencies_at_zone_boundary_cm-1": {"q = (1/2, 1/2, 0)": [58, 60, 101, 116, 118, 149, 164, 172, 192, 195, 204, 211, 220, 225, 252, 257, 263, 282, 306, 322, 339, 341, 395, 412, 435, 458, 461, 471, 487, 501, 519, 552, 731, 800, 801, 828, 846, 853, 875, 911, 920, 954], "q = (0, 0, 1/2)": [63, 63, 110, 110, 116, 116, 154, 154, 185, 185, 212, 212, 235, 235, 258, 258, 299, 299, 316, 316, 327, 327, 422, 422, 432, 432, 450, 450, 497, 497, 524, 524, 782, 782, 806, 806, 824, 824, 908, 908, 944, 944], "q = (1/2, 1/2, 1/2)": [70, 75, 77, 122, 134, 156, 158, 181, 183, 192, 193, 218, 235, 241, 244, 265, 269, 297, 298, 316, 318, 334, 402, 413, 437, 442, 461, 464, 485, 498, 527, 547, 757, 782, 805, 826, 840, 841, 893, 898, 926, 952], "q = (1, 0, 0) ≡ (0, 1, 0)": [74, 83, 123, 131, 136, 147, 152, 194, 197, 205, 211, 221, 222, 226, 230, 245, 267, 281, 290, 312, 328, 374, 388, 418, 424, 454, 462, 479, 497, 510, 516, 539, 721, 800, 815, 842, 842, 857, 887, 904, 926, 941], "q = (1, 0, 1/2) ≡ (0, 1, 1/2)": [95, 95, 134, 134, 162, 162, 166, 166, 182, 182, 209, 209, 231, 231, 241, 241, 277, 277, 296, 296, 347, 347, 416, 416, 437, 437, 462, 462, 493, 493, 534, 534, 759, 759, 827, 827, 848, 848, 894, 894, 940, 940]}, "dispersion_cm-1": {"(ζ, 0, 0)": {"ζ = 0": [0, 0, 0, 73, 122, 132, 133, 149, 187, 201, 205, 223, 232, 244, 247, 275, 286, 305, 309, 312, 328, 355, 401, 430, 438, 441, 446, 466, 485, 509, 515, 549, 723, 802, 803, 804, 824, 840, 905, 909, 938, 957], "ζ = 1/2*": [59, 88, 106, 119, 136, 142, 150, 154, 192, 194, 202, 205, 226, 243, 251, 261, 264, 270, 301, 326, 333, 349, 400, 416, 420, 459, 463, 466, 490, 499, 527, 547, 732, 801, 818, 821, 843, 845, 883, 904, 932, 945], "ζ = 1": [74, 83, 123, 131, 136, 147, 152, 194, 197, 205, 211, 221, 222, 226, 230, 245, 267, 281, 290, 312, 328, 374, 388, 418, 424, 454, 462, 479, 497, 510, 516, 539, 721, 800, 815, 842, 842, 857, 887, 904, 926, 941]}, "(0, ζ, 0)": {"ζ = 0": [0, 0, 0, 73, 119, 132, 135, 149, 187, 201, 205, 229, 244, 247, 263, 269, 277, 286, 309, 312, 312, 343, 401, 430, 432, 441, 448, 485, 495, 515, 521, 531, 723, 802, 803, 804, 827, 859, 902, 909, 935, 938], "ζ = 1/2*": [34, 61, 86, 103, 123, 147, 150, 183, 183, 192, 203, 220, 236, 242, 253, 254, 272, 289, 303, 306, 322, 355, 400, 424, 427, 449, 454, 483, 497, 512, 514, 538, 722, 800, 809, 822, 833, 859, 895, 909, 933, 938], "ζ = 1": [74, 83, 123, 131, 136, 147, 152, 194, 197, 205, 211, 221, 222, 226, 230, 245, 267, 281, 290, 312, 328, 374, 388, 418, 424, 454, 462, 479, 497, 510, 516, 539, 721, 800, 815, 842, 842, 857, 887, 904, 926, 941]}, "(0, 0, ζ)": {"ζ = 0": [0, 0, 0, 73, 120, 132, 133, 149, 187, 205, 218, 223, 232, 244, 250, 273, 286, 305, 309, 312, 328, 330, 401, 430, 441, 445, 446, 466, 485, 509, 515, 531, 723, 803, 804, 821, 824, 842, 905, 909, 938, 943], "ζ = 1/4*": [36, 49, 82, 88, 116, 127, 145, 146, 183, 198, 215, 223, 229, 243, 251, 275, 280, 306, 311, 315, 326, 330, 406, 429, 437, 443, 447, 456, 489, 505, 518, 529, 741, 802, 804, 820, 824, 829, 907, 908, 940, 945], "ζ = 1/2": [63, 63, 110, 110, 116, 116, 154, 154, 185, 185, 212, 212, 235, 235, 258, 258, 299, 299, 316, 316, 327, 327, 422, 422, 432, 432, 450, 450, 497, 497, 524, 524, 782, 782, 806, 806, 824, 824, 908, 908, 944, 944]}}, "density_of_states": {"bin_width_cm-1": 50, "percent_of_modes": [1, 6, 8, 10, 11, 9, 8, 2, 8, 9, 6, 0, 0, 0, 2, 3, 9, 4, 6, 1]}, "mean_frequency_cm-1": 423, "mean_frequency_by_element_cm-1": {"Sb": 237, "As": 338, "O": 478}, "debye_temperature_of_the_mean_frequency_K": 812, "widest_gap_cm-1": 167, "branch_groups": [{"branches": 22, "range_cm-1": [0, 374], "kinetic_energy_percent": {"O": 59, "Sb": 23, "As": 18}}, {"branches": 10, "range_cm-1": [388, 554], "kinetic_energy_percent": {"O": 80, "As": 11}}, {"branches": 6, "range_cm-1": [721, 859], "kinetic_energy_percent": {"O": 87, "As": 11}}, {"branches": 4, "range_cm-1": [875, 962], "kinetic_energy_percent": {"O": 93}}], "zero_point_energy_meV_per_atom": 78.7, "vibrational_free_energy_meV_per_atom": {"50 K": 79, "100 K": 77, "200 K": 69, "298 K": 54, "600 K": -25, "1000 K": -183}, "vibrational_entropy_J_per_K_mol_atoms": {"50 K": 1.1, "100 K": 4.2, "200 K": 11.4, "298 K": 17.7, "600 K": 31.8, "1000 K": 43.7}, "isochoric_heat_capacity_J_per_K_mol_atoms": {"50 K": 2.5, "100 K": 7.1, "200 K": 13.7, "298 K": 17.6, "600 K": 22.3, "1000 K": 23.9}, "isochoric_specific_heat_at_298_K_J_per_g_K": 0.444, "mean_on_site_force_constant_N_per_m": {"Sb": 586, "As": 780, "O": 285}, "rms_displacement_along_one_axis_at_298_K_Å": null, "rms_displacement_along_one_axis_at_0_K_Å": null, "rms_displacement_by_axis_at_298_K_Å": null}, "structure": {"cell": {"a": 6.75, "b": 8.569, "c": 7.14, "beta": 114.5}, "sites": [["Sb", "4a", 0, 0, 0], ["As", "4e", 0, 0.3209, 0.25], ["O", "4e", 0, 0.9178, 0.25], ["O", "8f", 0.1112, 0.2089, 0.1239], ["O", "8f", 0.1908, 0.4342, 0.4252]], "relaxed_in": "r²SCAN", "starting_structure": "a calculated one from the Open Quantum Materials Database"}, "ground_state": {"method": "r²SCAN", "program": "dft", "energy_above_hull_meV_per_atom": 9, "magnetic_order": "none"}, "notes_on_the_results": {"notes": ["No mode is imaginary at the wavevectors that were calculated. Between them the interpolation dips to 9i cm⁻¹ in a few modes, which is probably its own error. Calculated directly at q = (0, 1/4, 0), where it gave 7i, the lowest mode is 22 cm⁻¹.", "The zone's boundary is listed only where a wave doubles the cell. The softest mode there has 55% of its kinetic energy on Sb, 29% on O and 16% on As. Sb moves furthest.", "The displacements are unsettled and may be far off, and the sums at 50 to 200 K are less sure than the rest, since they rest on the longest waves, which the interpolation makes too soft.", "The dispersion's lines are in the reciprocal axes of the conventional cell, and run from Γ up to the wave that doubles the primitive cell. A point with * is interpolated, which is least sure for the lowest branches, and can make a real mode imaginary. At ζ = 0 the longitudinal modes have their shift for that direction. Here the interpolation may well make the lowest modes too soft.", "The remaining notes are on the crystal's structure and ground state.", "The crystal lies 9 meV per atom above another structure of this formula, one from the Materials Project in space group P2_12_12_1."]}, "run_times": {"this_property": ["r²SCAN single point, 28 runs (14 atoms): from 11 s (128 k-points) to 25 s (96 k-points) on 4 vCPUs (AMD EPYC), summing to 9.9 min.", "r²SCAN single point, 92 runs: from 11 s (28 atoms, 48 k-points) to 78 s (112 atoms, 16 k-points) on 16 vCPUs (AMD EPYC), summing to 31 min.", "r²SCAN DFPT permittivity and Born charges with their ground state (14 atoms, 100 k-points, further k-points of its own for the field's response): 14 s on 16 vCPUs (AMD EPYC).", "phonopy, phonon spectrum and thermal properties from given force constants (14 atoms): 10 s on 4 vCPUs (Intel Xeon).", "phonopy, phonon density of states from given force constants (14 atoms): 4 s on 4 vCPUs (Intel Xeon).", "phonopy, phonon dispersion from given force constants (14 atoms): 2 s on 4 vCPUs (AMD EPYC).", "Together these used 8.9 vCPU-hours."]}}